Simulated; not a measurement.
{"formula": "Li2CO3", "space_group": "P6_3/mcm", "property": "refractive index and optical absorption", "method": {"name": "r²SCAN by independent particles, moved to HSE06's gap, without excitons, local fields, phonons or spin–orbit coupling", "program": "dft", "known_error": "In our tests on 54 crystals with direct gaps over 1.2 eV, it missed the refractive index measured below the gap by 3% on average, while Abbe numbers were about a quarter too high, and absorption near the edge was often only half the measured."}, "notes": ["Local fields, which are strong in a molecule or a molecular ion, would lower the index most along its bonds, and can halve the birefringence, though they hardly changed a carbonate's.", "The remaining notes are on the crystal's structure and ground state.", "A real form can lie above another if it is made at high pressure or temperature. DFT can also misrank two forms, as r²SCAN puts rutile above anatase, and hcp Co above bcc.", "The gap in r²SCAN is typically 20 to 30% too narrow, by our tests."], "caution": "The crystal's structure or ground state is in some doubt; see the notes after the results.", "structure": {"cell": {"a": 4.587, "c": 5.296}, "sites": [["Li", "4d", "1/3", "2/3", 0], ["C", "2a", 0, 0, 0.25], ["O", "6g", 0.2813, 0, 0.25]], "relaxed_in": "r²SCAN", "starting_structure": "a calculated one from the Materials Project"}, "values": {"refractive_index_at_long_wavelengths": 1.63, "electronic_permittivity": 2.64, "refractive_index_at_589_nm": 1.64, "refractive_index_at_589_nm_by_polarisation": {"across c": 1.7, "along c": 1.52}, "birefringence_at_long_wavelengths": 0.169, "birefringence_at_589_nm": 0.178, "abbe_number": 73, "onset_of_direct_absorption_at_1_per_μm_eV": 7.36, "onset_above_band_gap_eV": 1.58, "onset_of_direct_absorption_at_10_per_μm_eV": 7.58, "direct_absorption_at_589_nm_per_μm": 0, "efficiency_of_an_ideal_solar_cell_0.5_μm_thick_by_direct_absorption_percent": 0.0}, "measured": ["Measured on Li2CO3 (monoclinic, C2/c): refractive index 1.43 (at 589 nm, lower of two listed values)."], "ground_state": {"method": "r²SCAN", "program": "dft", "energy_above_hull_meV_per_atom": 47, "magnetic_order": "none"}, "notes_on_the_results": {"notes": ["Every transition is moved up by 1.36 eV, which makes the least direct gap 6.32 eV, as in HSE06. The band gap in HSE06 is 5.79 eV, and without phonons nothing is absorbed between the two.", "The transition across r²SCAN's least direct gap, at K, is forbidden or nearly so: its Kane energy 2|p|²/m is under 0.01 eV. No transition at that point up to 3.0 eV higher has a mean Kane energy of 1 eV.", "Direct absorption that is under 1 per μm, but can still matter in a thick piece, begins at the least direct gap of 6.32 eV.", "Some polarisation reaches 1 per μm at 7.21 eV, and at 7.69 eV all of them do, a spread of 0.48 eV. By axis, it is first reached at 7.21 eV across c and 7.69 eV along c.", "Up to 13 eV, the mean ε₂, smoothed by 0.1 eV, has peaks of 0.59 at 7.7 eV and 4.3 at 9.3 eV.", "The onsets share the error of HSE06's gap. In our tests on crystals other than halides to which it gave 4 to 6 eV, HSE06 missed 14 measured band gaps by 0.4 eV on average, nearly always too narrow, and 28 edges of absorption by as much, either way.", "The remaining notes are on the crystal's structure and ground state.", "The crystal lies 47 meV per atom above another structure of this formula, a measured one (COD 9009642) in space group C2/c."]}, "run_times": {"this_property": ["HSE06 single point with band energies (12 atoms, 4×4×4 k-mesh, bands at 2 k-points): 8 s on 16 vCPUs (AMD EPYC).", "r²SCAN single point with independent-particle optics, 2 runs (12 atoms, 6×6×6 k-mesh): 6 s (1 k-point for the optics, 19 empty bands) and 87 s (27 empty bands, k·p interpolation between the k-points) on 4 vCPUs (AMD EPYC).", "Together these used 8.3 vCPU-minutes."]}}